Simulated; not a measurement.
{"formula": "NaCdAs", "space_group": "Pnma", "property": "self-trapping of a carrier as a small polaron", "of": {"carrier": "electron"}, "method": {"name": "r²SCAN supercell at one k-point, searched from several distortions in PBEsol, with the carrier's self-interaction avoided by taking its energy from an orbital of the distorted, neutral cell and its forces from a run with a twentieth of it", "program": "VASP 6.6.1, with our DFT code for the permittivities", "known_error": "In 34 cases in oxides and halides, of which only three were free holes, it agreed with measurement on whether a carrier traps itself."}, "notes": ["A starting distortion around a single atom was calculated for Cd, and for no other element."], "caution": "The crystal's structure or ground state is in some doubt; see the notes after the results.", "structure": {"cell": {"a": 7.549, "b": 4.461, "c": 8.071}, "sites": [["Na", "4c", 0.018, 0.25, 0.1741], ["Cd", "4c", 0.1507, 0.25, 0.5749], ["As", "4c", 0.2782, 0.25, 0.8912]], "relaxed_in": "r²SCAN", "starting_structure": "a measured one from the Crystallography Open Database"}, "values": {"trapping_energy_eV": 0.0}, "ground_state": {"method": "r²SCAN", "program": "our DFT code", "energy_above_hull_meV_per_atom": 0, "magnetic_order": "none"}, "notes_on_the_results": {"notes": ["The supercell has 48 atoms, and its images lie 11.1 Å apart. In that cell, at one mean-value k-point, away from Γ, VASP relaxed two starting distortions with PBEsol, in which none bound the electron, and then the likeliest of them with r²SCAN. In r²SCAN, at that k-point, the undistorted cell's lowest empty orbital is 53% on As, 40% on Cd and 8% on Na, counting only what lies within spheres about the atoms, which would miss much of it if it is s-like.", "No self-trapped electron was found. From the likeliest starting structure it spread too far to count as localised in both functionals, even when the forces that it exerts on the atoms were artificially increased. So the trapping energy is given as 0. A large polaron, wider than the cell, isn't ruled out.", "The remaining notes are on the crystal's structure and ground state.", "Learned potentials relaxed some other structures of this formula and put them higher, and DFT didn't calculate them, so one may still be lower.", "In r²SCAN, a gap as narrow as this crystal's is often half the real one, or less."]}, "run_times": {"this_property": ["Our DFT code, r²SCAN single point (12 atoms, 45 k-points): 13 s on 4 vCPUs (AMD EPYC).", "Our DFT code, r²SCAN DFPT permittivity and Born charges with their ground state (12 atoms, 45 k-points): 3.4 min on 16 vCPUs (AMD EPYC).", "Our DFT code, r²SCAN DFPT Γ-point phonons with their ground state (12 atoms, 45 k-points): 11 min on 16 vCPUs (AMD EPYC).", "pydefect, finite-size charge corrections: 4 s on 4 vCPUs (Intel Xeon)."]}}